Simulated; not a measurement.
{"formula": "Nb5PdAu4", "space_group": "P4/mmm", "property": "electric field gradients and quadrupole couplings", "method": {"name": "r²SCAN", "program": "our DFT code", "known_error": "These runs use's own PAW data, which differ from the ground state's."}, "notes": ["The gradients are for atoms at rest. Vzz is the tensor's principal value of largest size. A coupling is the size of eQVzz/h, for the isotope's tabulated quadrupole moment Q (Stone, IAEA, INDC(NDS)-0833, 2021). A site's number counts its element's sites in the structure's order.", "Spin–orbit coupling is left out, which can move the gradients at and beside Au. In our tests it moved some heavy elements' by next to nothing, and Bi's in Bi₂Se₃ by over half."], "caution": "Some of these results are doubtful; see the notes after them.", "structure": {"cell": {"a": 2.854, "c": 20.997}, "sites": [["Nb", "1a", 0, 0, 0], ["Nb", "2g", 0, 0, 0.2019], ["Nb", "2g", 0, 0, 0.4042], ["Pd", "1d", 0.5, 0.5, 0.5], ["Au", "2h", 0.5, 0.5, 0.101], ["Au", "2h", 0.5, 0.5, 0.3027]], "relaxed_in": "r²SCAN", "starting_structure": "a calculated one from the Alexandria database"}, "values": {"sites": {"Nb1": {"Vzz_1e21_V_per_m2": 3.97, "asymmetry": 0.0, "isotope": "93Nb", "quadrupole_coupling_size_MHz": 30.7, "highest_NQR_line_MHz": 5.12}, "Nb2": {"Vzz_1e21_V_per_m2": 4.22, "asymmetry": 0.0, "isotope": "93Nb", "quadrupole_coupling_size_MHz": 32.7, "highest_NQR_line_MHz": 5.44}, "Nb3": {"Vzz_1e21_V_per_m2": 1.83, "asymmetry": 0.0, "isotope": "93Nb", "quadrupole_coupling_size_MHz": 14.2, "highest_NQR_line_MHz": 2.36}, "Pd": {"Vzz_1e21_V_per_m2": -2.59, "asymmetry": 0.0, "isotope": "105Pd", "quadrupole_coupling_size_MHz": 41.3, "highest_NQR_line_MHz": 12.4}, "Au1": {"Vzz_1e21_V_per_m2": -17.1, "asymmetry": 0.0, "Vzz_axis": "along c", "isotope": "197Au", "quadrupole_coupling_size_MHz": 227, "highest_NQR_line_MHz": 113}, "Au2": {"Vzz_1e21_V_per_m2": -17.4, "asymmetry": 0.0, "Vzz_axis": "along c", "isotope": "197Au", "quadrupole_coupling_size_MHz": 230, "highest_NQR_line_MHz": 115}}}, "ground_state": {"method": "r²SCAN", "program": "our DFT code", "energy_above_hull_meV_per_atom": 68, "magnetic_order": "none"}, "notes_on_the_results": {"notes": ["By Löwdin's projections in our DFT code, Au1's d orbitals hold 9.53 electrons, and dxy + dx²−y² − (dxz + dyz)/2 − dz² is +0.06, with z along the axis of Vzz; Au2's d orbitals hold 9.53 electrons, and dxy + dx²−y² − (dxz + dyz)/2 − dz² is +0.06, with z along the axis of Vzz. These counts move charge from anions to cations, so they compare only between sites with like neighbours, and to about 0.03 electron. A positive imbalance makes Vzz more positive, but uneven p orbitals, which aren't counted, often outweigh it.", "The gradient at Pd is what is left of large parts that cancel. In our repeats of gradients over 0.3 × 10²¹ V/m² that passed our other checks, our DFT code's and VASP's sizes differed by over a quarter at 3 of 36 sites of Pd.", "The gradient at Au1 and Au2 is less sure than the known error says. Those of linear gold(I) were 11 to 38% too small, and those of square-planar gold(III) up to 1.9 mm/s off, most of all where the measured one is near zero.", "At Nb1, Nb2, Nb3 and Pd, a coarser mesh of k-points may change the gradient by up to a quarter, or by 0.04 × 10²¹ V/m² where it is small."]}, "run_times": {"this_property": ["Our DFT code, r²SCAN single point with electric field gradients (10 atoms, 2,400 k-points): 2.6 min on 4 vCPUs (Intel Xeon).", "Our DFT code, r²SCAN single point with electric field gradients on a coarser k-mesh as a check (10 atoms, 1,024 k-points): 61 s on 4 vCPUs (Intel Xeon).", "Our DFT code, r²SCAN single point (10 atoms, 576 k-points): 42 s on 4 vCPUs (Intel Xeon).", "Together these used 17 vCPU-minutes."]}}